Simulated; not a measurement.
{"formula": "SrIr2GeAs", "space_group": "I4mm", "property": "Mössbauer parameters", "of": {"nucleus": "193Ir"}, "method": {"name": "r²SCAN", "program": "dft", "known_error": "These runs use's own PAW data, which differ from the ground state's."}, "notes": ["Spin–orbit coupling is left out, which can move the gradients at and beside Ir. In our tests it moved some heavy elements' by next to nothing, and Bi's in Bi₂Se₃ by over half."], "structure": {"cell": {"a": 4.112, "c": 11.831}, "sites": [["Sr", "2a", 0, 0, 0], ["Ir", "4b", 0, 0.5, 0.2472], ["Ge", "2a", 0, 0, 0.3614], ["As", "2a", 0, 0, 0.6351]], "relaxed_in": "r²SCAN", "starting_structure": "a calculated one from the Open Quantum Materials Database"}, "values": {"sites": {"Ir": {"isomer_shift_mm_per_s": -0.79, "quadrupole_splitting_mm_per_s": 0.92, "Vzz_1e21_V_per_m2": 5.92, "asymmetry": 0.26, "Vzz_axis": "along c"}}}, "ground_state": {"method": "r²SCAN", "program": "dft", "energy_above_hull_meV_per_atom": 26, "magnetic_order": "none"}, "notes_on_the_results": {"notes": ["The parameters are for atoms at rest. Velocities are for the γ ray of 73 keV. The splitting has the sign of eQVzz, for the ground level's tabulated quadrupole moment Q of +751 mb (Stone, IAEA, INDC(NDS)-0833, 2021).", "By Löwdin's projections in the DFT code, Ir's d orbitals hold 8.10 electrons, and dxy + dx²−y² − (dxz + dyz)/2 − dz² is −0.20, with z along the axis of Vzz. These counts move charge from anions to cations, so they compare only between sites with like neighbours, and to about 0.03 electron. A positive imbalance makes Vzz more positive, but uneven p orbitals, which aren't counted, often outweigh it.", "The isomer shift is against Ir metal, from the density at the nucleus by a straight line that is fitted to the measured shifts of 7 sites. So few sites make the known error itself unsure, and five of them are complex ions, which we calculated in salts of our own choice."]}, "run_times": {"this_property": ["r²SCAN single point with electric field gradients (5 atoms, 4,000 k-points): 72 s on 4 vCPUs (Intel Xeon).", "r²SCAN single point with electric field gradients on a coarser k-mesh as a check (5 atoms, 1,944 k-points): 37 s on 4 vCPUs (Intel Xeon).", "r²SCAN single point (5 atoms, 864 k-points): 22 s on 4 vCPUs (AMD EPYC).", "Together these used 8.7 vCPU-minutes."]}}